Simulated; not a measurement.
{"formula": "Ca8Rh2Ga", "space_group": "Cm", "property": "Bader charges", "method": {"name": "r²SCAN, with Bader's analysis of the density", "program": "our DFT code", "known_error": "In our tests on over 100 crystals, our DFT code's and VASP's mean charges of an element differed by 0.01 e in the median, and by about 0.3 e at most, in perchlorates, where our DFT code's match a calculation with all the electrons."}, "notes": ["Sites are numbered by element in the order of the structure's list, and are given only where an element's atoms differ by 0.05 e or more.", "A Bader charge is not an oxidation state: in a salt it's usually smaller, and in an alloy it also counts how the atoms share the space.", "Our own script averages the atoms' charges, and gives any maximum of the density on a bond between two like atoms of a non-metal or metalloid to those atoms.", "Electrons between the atoms, as in an electride, count as an atom's unless the density has a maximum there."], "structure": {"cell": {"a": 8.952, "b": 13.213, "c": 5.717, "beta": 104.4}, "sites": [["Ca", "2a", 0, 0, 0], ["Ca", "2a", 0.2508, 0, 0.5986], ["Ca", "4b", 0.1242, 0.2613, 0.7972], ["Ca", "4b", 0.321, 0.3656, 0.3765], ["Ca", "4b", 0.4294, 0.1343, 0.2113], ["Rh", "4b", 0.1259, 0.1842, 0.2981], ["Ga", "2a", 0.6226, 0, 0.8617]], "relaxed_in": "r²SCAN", "starting_structure": "a calculated one from the Alexandria database"}, "values": {"mean_charges_e": {"Ca": 1.14, "Rh": -3.24, "Ga": -2.64}, "charges_of_unlike_sites_e": {"Ca1": 1.13, "Ca2": 1.14, "Ca3": 1.19, "Ca4": 1.11, "Ca5": 1.12}, "mean_basin_volumes_Å3": {"Ca": 18.9, "Rh": 57.0, "Ga": 61.9}}, "ground_state": {"method": "r²SCAN", "program": "our DFT code", "energy_above_hull_meV_per_atom": 79, "magnetic_order": "none", "kind_of_order_is_decided_in_this_method": false}, "run_times": {"this_property": ["Our DFT code, r²SCAN single point with Bader charges (11 atoms, 324 k-points): 32 s on 16 vCPUs (AMD EPYC)."]}}